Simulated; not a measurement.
{"formula": "FePO4", "space_group": "P2_1/c", "property": "band gap and magnetic moments under pressure", "method": {"name": "r²SCAN+U (U = 2.5 eV on Fe), from cells of slightly less and more volume with the shape and atoms relaxed, at 0 K", "program": "dft", "known_error": "In our tests of r²SCAN on nine mostly stiff crystals without moments, the gap's dE/d ln V was on average 1.0 eV from the measured one and its dE/dP 7 meV per GPa, though a soft crystal's error per GPa can be many times that, and those tests say nothing of a magnet's slopes."}, "notes": ["The remaining notes are on the crystal's structure and ground state.", "A real form can lie above another if it is made at high pressure or temperature. DFT can also misrank two forms, as r²SCAN puts rutile above anatase, and hcp Co above bcc.", "In our tests on oxides, the gap in r²SCAN with a U missed measured ones by 0.5 eV on average, and was about as often too wide as too narrow.", "r²SCAN+U can choose the wrong magnetic order, or give one to a crystal that really has none."], "caution": "Some of these results are doubtful; see the notes after them.", "values": {"gap_slope_with_pressure_meV_per_GPa": null, "gap_slope_with_log_volume_eV": null, "least_direct_gap_slope_with_log_volume_eV": null, "log_moment_slope_with_log_volume": 0.03, "hydrostatic_bulk_modulus_GPa": 47.1}, "measured": ["Measured on FePO4 (P3121): bulk modulus 24.2 GPa (high-pressure neutron powder diffraction)."], "structure": {"cell": {"a": 5.546, "b": 7.476, "c": 9.274, "beta": 120.07}, "sites": [["Fe", "4e", 0.1715, 0.1919, 0.0603], ["P", "4e", 0.1852, 0.5435, 0.2715], ["O", "4e", 0.0138, 0.1395, 0.3891], ["O", "4e", 0.0462, 0.5253, 0.3829], ["O", "4e", 0.2455, 0.145, 0.737], ["O", "4e", 0.4527, 0.6505, 0.3716]], "relaxed_in": "r²SCAN+U (U = 2.5 eV on Fe)", "starting_structure": "a measured one from the Crystallography Open Database"}, "ground_state": {"method": "r²SCAN+U", "program": "dft", "energy_above_hull_meV_per_atom": 11, "band_gap_eV": 3.02, "magnetic_order": "antiferromagnetic"}, "notes_on_the_results": {"notes": ["With 2% less and more volume (steps of 0.02 in ln V), and the shape and atoms relaxed, in the same magnetic order, the pressure changes by +0.87 and −1.02 GPa, which is a bulk modulus of 47.1 GPa. Each 1% of volume changes a by 0.37%, b by 0.37% and c by −0.10%, and the angles too.", "The r²SCAN+U gap changes by +31 meV when squeezed and by −45 meV when stretched. Those make no single slope. The squeezed side alone gives a dE/d ln V of −1.53 eV and the stretched side −2.25, and neither counts as a result.", "The least direct gap changes by +33 meV when squeezed and by −47 meV when stretched. Those make no single slope. The squeezed side alone gives a dE/d ln V of −1.67 eV and the stretched side −2.34, and neither counts as a result.", "The integral of the spin density's size, which is 0.81 μB per atom, changes by −0.06% when squeezed and by +0.07% when stretched, so d ln m/d ln V is 0.03.", "The remaining notes are on the crystal's structure and ground state.", "The crystal lies 11 meV per atom above another structure of this formula, one from the Materials Project in space group P-1."]}, "run_times": {"this_property": ["r²SCAN+U relaxation in a fixed cell, 9 runs (48 atoms, 64 k-points, spin-polarised): from 70 s (3 steps) to 1.9 min (6 steps) on 16 vCPUs (AMD EPYC), summing to 14 min.", "r²SCAN+U single point with band energies, 3 runs (48 atoms, 64 k-points, spin-polarised): from 68 s (bands at 45 k-points) to 80 s (bands at 46 k-points) on 16 vCPUs (AMD EPYC), summing to 3.8 min.", "Together these used 4.9 vCPU-hours."]}}